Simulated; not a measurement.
{"formula": "CuAlSe2", "space_group": "I-42d", "property": "point defect", "of": {"defect": "Al vacancy"}, "method": {"name": "r²SCAN supercell at one k-point, searched from several starting structures in PBEsol, corrected for its size, and set against HSE06's band edges", "program": "VASP 6.6.1, with our DFT code for the band edges and the permittivity, and pydefect 0.10.1 for the correction", "known_error": "This sort of defect wasn't checked systematically, but donors' levels deeper than 0.1 eV were 0.4 eV from measured ones on average, and anion vacancies' 0.6 eV; formation energies were 0.5 eV off for Schottky and Frenkel pairs, nearly all in halides, and a like calculation of neutral oxygen vacancies was 0.8 eV off."}, "notes": ["Charges from +1 to −3 were calculated, in a supercell of 48 atoms whose images lie 10.4 Å apart. There, at one mean-value k-point, away from Γ, VASP relaxed 24 defect structures with PBEsol, and then, with r²SCAN, the best at each charge that the defect held. A relaxation stops, often at its first step in the second functional, once it is predicted to gain under 4 meV more in the first or 8 meV in the second, and that gain is counted. One that runs out of steps may have up to 50 meV left. The size correction (after Kumagai and Oba) uses a static permittivity of 8.8 to 9.0 by axis.", "At a charge of −1 or above, the vacancy's holes can bond the anions around it in many ways. So further starting structures brought those anions together, or moved one towards the empty site. The most promising new structures, if any, were also relaxed in r²SCAN, and count where it finds them clearly lower. A still lower one isn't ruled out.", "The remaining notes are on the crystal's structure and ground state.", "r²SCAN puts Cu's and Ag's filled d levels too high, so such a compound's gap is typically 0.6 to 1.1 eV too narrow, and can close."], "caution": "Some of these results are doubtful; see the notes after them.", "values": {"host_band_gap_eV": 2.28, "stable_charges": [0, -1, -2, -3], "further_charges_may_be_stable": true, "transition_levels": [{"charges": "0/-1", "above_valence_band_eV": null, "below_conduction_band_eV": null}, {"charges": "-1/-2", "above_valence_band_eV": null, "below_conduction_band_eV": null}, {"charges": "-2/-3", "above_valence_band_eV": 1.77, "below_conduction_band_eV": 0.5}], "formation_energy_with_fermi_level_at_valence_band_top_eV": {"0": null, "-1": null, "-2": 3.1, "-3": 4.88}, "formation_energy_with_fermi_level_in_mid_gap_eV": null, "growth_for_these_energies": {"favours_the_defect": "most", "chemical_potentials_from_elements_at_0_K_eV": {"Al": -2.59}, "in_equilibrium_with": ["elemental Se", "solid Cu₂AlSe₃ from OQMD"]}, "opposite_growth": {"chemical_potentials_from_elements_at_0_K_eV": {"Al": -1.03}, "in_equilibrium_with": ["elemental Cu", "solid CuAl₅Se₈ (structure by analogy)"], "adds_to_formation_energy_eV": 1.55}, "unpaired_electrons": {"-1": 2, "-2": 1, "-3": 0}}, "structure": {"cell": {"a": 5.595, "c": 11.049}, "sites": [["Cu", "4a", 0, 0, 0], ["Al", "4b", 0, 0, 0.5], ["Se", "8d", 0.2526, 0.25, 0.125]], "relaxed_in": "r²SCAN", "starting_structure": "a measured one from the Crystallography Open Database"}, "ground_state": {"method": "r²SCAN", "program": "our DFT code", "energy_above_hull_meV_per_atom": 0, "magnetic_order": "none"}, "notes_on_the_results": {"notes": ["Aligned by the mean electrostatic potential, HSE06's valence-band top lies 0.70 eV below r²SCAN's, and its conduction-band bottom 0.07 eV above r²SCAN's, whose gap is 1.51 eV with the supercell's settings. Unless it is said below, a deep level stays put while those edges move, so its depth changes by that edge's shift.", "The level (0/−1) isn't given: a further hole may well be held like the one before it, but this method can't show how deeply. It isn't known whether the defect can turn positive. It isn't clear whether one of its orbitals shifts with a band edge from r²SCAN to HSE06, which leaves its level (−1/−2) unsettled.", "At a charge of −3, its 4 nearest Se (at first 2.40 Å away) move about 0.1 Å inwards. At a charge of −2, with one unpaired electron and 63% of the atoms' spin on two Se and five Cu, its 4 nearest Se (at first 2.40 Å away) move about 0.1 Å inwards. At a charge of −1, with two unpaired electrons, its 4 nearest Se (at first 2.40 Å away) move about 0.05 Å inwards.", "At a charge of −2 the defect can capture a hole from the valence-band top, which frees 1.34 eV. Its luminescence isn't settled, since its level (−1/−2) turns on whether one of its orbitals moves with a band edge, which is in doubt, so these numbers are only for information. The atoms then move, by 1.2 amu^½ Å in mass-weighted distance, and give 0.08 eV to phonons, so the emission peaks at 1.26 eV. Of that relaxation, 0.05 eV is the correction for the cell's size, mostly for the ions' polarisation beyond it. The motion and its forces are only those within the cell. They relax too little within the cell for the phonons' energy to be told from noise, but by a classical estimate the band is 0.15 eV wide at half its height at 300 K. As it came, that energy is 31 meV, for a Huang–Rhys factor of 2.5, which is only for information. The two states' parabolas cross 5.3 eV up, which is the classical barrier to capture without light. Any error in HSE06's gap passes into these energies.", "These further numbers aren't settled. By r²SCAN's own states, at +1, 0, −1, −2 and −3, (0/−1) lies 0.60 eV inside the valence band. A carrier in a wide orbital is counted from its band edge there, and moves with it from r²SCAN to HSE06. The energy of so spread a hole depends on the cell. At its one k-point, the perfect crystal's highest filled level lies 0.20 eV below the valence-band top.", "With the Fermi level at the conduction-band bottom, Cu on Al's site and a distant vacancy of Cu together cost 1.6 eV less, so there this vacancy may turn into such a pair.", "These numbers aren't settled, and are only for information. With the Fermi level at the valence-band top, the formation energy came out at 1.65 eV or less at a charge of 0 and 1.76 eV at −1. A bound isn't a run's energy, but that of the next charge with a weakly bound carrier added. Counted from the valence-band top, the runs put the level (−1/−2) at 1.34 eV. In mid-gap the formation energy came out at 0.62 eV.", "With the Fermi level at the valence-band top, the formation energy is 3.31 eV at a charge of +1. By these runs that charge is never stable, and in a larger cell the defect may not keep it.", "With the Fermi level less than 0.73 eV below the conduction-band bottom its energy is below zero, so it would form until it had pushed the Fermi level back.", "The size correction reaches 2.6 eV, so the energy at a charge of −3 is less sure. The depth of the level (−2/−3) is nearly all the valence-band top's move to HSE06's and the size correction, so it may in truth be shallow. Each charge's spin was chosen at a k-point that splits degenerate levels, and in PBEsol unless another came close there, so a higher one may be the true one."]}, "run_times": {"this_property": ["Our DFT code, r²SCAN single point (8 atoms, 75 k-points): 8 s on 4 vCPUs (AMD EPYC).", "Our DFT code, HSE06 single point with band energies (8 atoms, 5×5×5 k-mesh, bands at 1 k-point): 64 s on 16 vCPUs (AMD EPYC).", "Our DFT code, r²SCAN single point with band energies (8 atoms, 147 k-points, bands at 4 k-points): 12 s on 4 vCPUs (AMD EPYC).", "Our DFT code, r²SCAN DFPT Γ-point phonons, permittivity and Born charges with their ground state (8 atoms, 147 k-points, further k-points of its own for the field's response): 4.0 min on 4 vCPUs (Intel Xeon).", "pydefect, finite-size charge corrections, 26 runs: 2 to 4 s each on 4 vCPUs (Intel Xeon), summing to 58 s.", "Its runs, timed or not, include those on the perfect crystal, and any on an element, but not those behind its hull of competing phases."]}}